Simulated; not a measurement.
{"formula": "Ba8Rh3S", "space_group": "R-3m", "property": "electric field gradients and quadrupole couplings", "method": {"name": "r²SCAN+rVV10", "program": "dft", "known_error": "In our tests on 74 crystals, none a known magnet or with a U, 83 quadrupole couplings lay typically 10% from the measured ones, but small ones can be far off, and in four salts with nearly degenerate d orbitals Fe's Mössbauer splittings were mostly 1.6 to 3 times too large."}, "notes": ["The gradients are for atoms at rest. Vzz is the tensor's principal value of largest size. A coupling is the size of eQVzz/h, for the isotope's tabulated quadrupole moment Q (Stone, IAEA, INDC(NDS)-0833, 2021). A site's number counts its element's sites in the structure's order.", "The gradients are those of the magnetic state, whose order, uneven filling of the orbitals or slight distortion can give a site a gradient or an asymmetry that the structure's symmetry forbids. Where it makes a site's atoms differ, the largest is given. An NQR line leaves out the hyperfine field of that order, which would split it.", "The remaining notes are on the crystal's structure and ground state.", "r²SCAN+rVV10 can give a metal moments that are too large, or that the real one lacks, and can choose the wrong order."], "caution": "Some of these results are doubtful; see the notes after them.", "structure": {"cell": {"a": 9.02, "c": 21.919}, "sites": [["Ba", "6c", 0, 0, 0.2443], ["Ba", "18h", 0.1616, 0.8384, 0.0938], ["Rh", "9d", 0.5, 0, 0.5], ["S", "3b", 0, 0, 0.5]], "relaxed_in": "r²SCAN+rVV10", "starting_structure": "a calculated one from the Alexandria database"}, "values": {"sites": {"Ba1": {"Vzz_1e21_V_per_m2": 3.43, "asymmetry": 0.0, "isotope": "137Ba", "quadrupole_coupling_size_MHz": 19.6, "highest_NQR_line_MHz": 9.78}, "Ba2": {"Vzz_1e21_V_per_m2": -7.35, "asymmetry": 0.52, "isotope": "137Ba", "quadrupole_coupling_size_MHz": 41.9, "highest_NQR_line_MHz": 21.9}, "Rh": {"Vzz_1e21_V_per_m2": -4.47, "asymmetry": 0.44}, "S": {"Vzz_1e21_V_per_m2": 1.24, "asymmetry": 0.0, "Vzz_axis": "along c", "isotope": "33S", "quadrupole_coupling_size_MHz": 2.08, "highest_NQR_line_MHz": 1.04}}}, "ground_state": {"method": "r²SCAN+rVV10", "program": "dft", "energy_above_hull_meV_per_atom": 39, "magnetic_order": "ferromagnetic", "kind_of_order_is_decided_in_this_method": false}, "notes_on_the_results": {"notes": ["By Löwdin's projections, S's p orbital along the axis of Vzz holds 1.60 electrons, and the two across it 1.60 each on average. These counts move charge from anions to cations, so they compare only between sites with like neighbours, and to about 0.03 electron. In our tests an imbalance of under 0.2 electron followed the gradient poorly.", "At Ba1, Ba2 and Rh, a coarser mesh of k-points may change the gradient by up to a quarter, or by 0.04 × 10²¹ V/m² where it is small."]}, "run_times": {"this_property": ["r²SCAN+rVV10 single point with electric field gradients, 2 runs (12 atoms, spin-polarised): 56 s (6×6×6 k-mesh) and 88 s (7×7×7 k-mesh) on 16 vCPUs (AMD EPYC).", "r²SCAN+rVV10 single point (12 atoms, 6×6×6 k-mesh, spin-polarised): 60 s on 16 vCPUs (AMD EPYC).", "Together these used 54 vCPU-minutes."]}}